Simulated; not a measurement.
{"formula": "CuHgF4", "space_group": "I4/mcm", "property": "a calculation that gave no result", "of": {"calculation": "magnetocrystalline anisotropy", "settings": {"functional": "r2SCAN", "self-consistent": false}}, "method": {"name": "magnetocrystalline anisotropy, for the crystal as relaxed in r²SCAN+U (U = 3 eV on Cu)", "program": "dft"}, "notes": ["The remaining notes are on the crystal's structure and ground state.", "In our tests on five chlorides and bromides, the gap in r²SCAN with a U was up to 1.5 eV too narrow. We have tested no fluoride, whose gap may be several eV too narrow.", "With spin–orbit coupling a gap in r²SCAN+U is usually too narrow, so it needn't be nearer the real one than the gap without.", "r²SCAN+U can choose the wrong magnetic order, or give one to a crystal that really has none."], "caution": "The crystal's structure or ground state is in some doubt; see the notes after the results.", "structure": {"cell": {"a": 5.432, "c": 10.458}, "sites": [["Cu", "4d", 0, 0.5, 0], ["Hg", "4a", 0, 0, 0.25], ["F", "16l", 0.1795, 0.6795, 0.1249]], "relaxed_in": "r²SCAN+U (U = 3 eV on Cu)", "starting_structure": "a calculated one, made by putting other elements into a structure from the Materials Project or the Crystallography Open Database and relaxing it with the learned potential PET-OMat"}, "ground_state": {"method": "r²SCAN+U", "program": "dft", "energy_above_hull_meV_per_atom": 0, "magnetic_order": "antiferromagnetic"}, "notes_on_the_results": {"notes": ["The anisotropy is not settled, since the spins' response to spin–orbit coupling could not be solved in second variation. Self-consistent runs, which don't need that response, weren't made.", "The remaining notes are on the crystal's structure and ground state.", "The ground state's band edges weren't searched for again with spin–orbit coupling, so its gap with that may be too wide."]}, "run_times": {"this_calculation": ["r²SCAN single point with force-theorem magnetic anisotropy, stopped by an error (24 atoms, 75 k-points, spin-polarised): 50 s on 16 vCPUs (Intel Xeon).", "r²SCAN single point (24 atoms, 75 k-points, spin-polarised): 40 s on 4 vCPUs (Intel Xeon).", "pymatgen, Ewald sums of magnetic dipoles: 2 s on 4 vCPUs (AMD EPYC).", "Together these used 16 vCPU-minutes."]}}